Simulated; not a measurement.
{"material": "amorphous Zr₅₁Si₃₆Y₁₃ oxynitride with 46% N", "family": "amorphous high-κ oxides", "design": {"base": "Zr", "second": "Y", "second_percent": 13, "third": "Si", "third_percent": 36, "fourth": null, "fourth_percent": 0, "nitrogen": 46}, "nominal_atomic_percent": {"N": 28.12, "O": 33.01, "Si": 13.99, "Y": 5.05, "Zr": 19.82}, "method": "One cell of this glass, which learned potentials quenched from the melt and DFT then relaxed. One cell's values scatter about the glass's. Springs kept the hot anions from pairing. So fast a quench leaves more disorder than a real glass has, and the composition may really crystallise or unmix. VASP then calculated the cells in r²SCAN+rVV10 at one k-point, without spin. A cell counts as relaxed if no force is over 0.15 eV/Å. A learned potential proposes how the ions follow a strain or a field, and directions in which it slides are pinned. That can leave one cell's modulus a fifth too high. The moduli are Voigt's averages, an upper bound. Neighbours are counted within 1.32 times the cation's usual distance to its three nearest anions, and their means are over the cations. The mean bond length averages each kind of bond's median. The formation energy is from the elements' crystals and molecules, whose runs had their own cutoff and k-meshes, with no correction. The electrons' responses are plain r²SCAN's. The spectrum is of independent electrons on a finer mesh, with the empty bands raised by HSE06's shift. Tauc's line is fitted where α is 30,000 to 200,000 per cm, and no gap is given where it ends well below the cells' lowest transitions. The index is at 633 nm, from ε∞ in a finite field, with that spectrum's dispersion.", "check_against_measurements": {"summary": "Against measurements on dense films and bulk glasses of oxides and oxynitrides, this method's mean error, and its root-mean-square error in a change, were: density 1% low and 5% (45 cases); Young's modulus 18% low and 21% (29 cases); index 1% high and 3% (34 cases); dielectric constant κ 3% low and 37% (76 cases); Tauc gap 13% low and 23% (31 cases, and 1 with no value). Over amorphous materials of all sorts, they were 1% high and 2% for 50 bond lengths, and 1% high and 13% for 53 coordination numbers. No formation energy or thermal conductivity was compared.", "properties": {"density": {"bar": "met", "least_change_taken_as_resolved": "12%"}, "Young's modulus": {"bar": "missed, with an error in a change of 21% (23% among films), against a bar of 11% and 64% for predicting no change", "least_change_taken_as_resolved": "26%"}, "refractive index": {"bar": "missed, with an error in a change of 4.1% among films, against a bar of 3.5% and 19% for predicting no change", "least_change_taken_as_resolved": "7%"}, "dielectric constant κ": {"bar": "missed, with an error in a change of 37% (45% among films), against a bar of 15% and 90% for predicting no change", "least_change_taken_as_resolved": "57%"}, "Tauc gap": {"bar": "missed, with an error in a change of 23%, against a bar of 9% and 39% for predicting no change", "least_change_taken_as_resolved": "26%"}, "mean bond length": {"bar": "missed, with an error in a change of 2.7% among films, against a bar of 2% and 22% for predicting no change", "least_change_taken_as_resolved": "4%"}, "mean coordination number": {"bar": "missed, with an error in a change of 13% (15% among films), against a bar of 10% and 69% for predicting no change", "least_change_taken_as_resolved": "17%"}}}, "known_limit": "In the comparison with measurements, five of nine films with much La or Zr had a calculated κ of 1.6 to 1.8 times the measured one, though two of LaLuO₃ had a third too little. So a rise in κ that comes from adding either may not be real.", "atoms_in_the_cell": {"N": 29, "O": 34, "Si": 14, "Y": 5, "Zr": 21}, "density_g_per_cm3": 4.662, "youngs_modulus_gpa": 126.461, "mean_coordination": 5.375, "mean_bond_length_angstrom": 2.078, "formation_energy_ev_per_atom": -2.498, "bulk_modulus_gpa": 114.646, "shear_modulus_gpa": 48.042, "failures": [], "structure_from_the_learned_potential": {"cubic_cell_side_angstrom": 10.983, "positions_angstrom": {"N": [[3.078, 4.589, 8.618], [5.644, 6.916, 4.068], [9.773, 4.671, 3.702], [1.341, 0.219, 5.638], [8.016, 10.739, 10.173], [9.653, 2.889, 1.438], [4.843, 4.026, 4.228], [7.505, 4.273, 8.445], [5.641, 3.086, 6.608], [1.184, 3.846, 3.789], [7.546, 2.794, 10.859], [8.071, 5.259, 0.414], [2.939, 5.244, 0.431], [10.506, 3.135, 6.168], [3.588, 7.517, 8.328], [3.648, 8.906, 5.056], [3.035, 2.456, 5.451], [2.609, 10.926, 0.051], [2.865, 6.682, 3.37], [0.111, 6.291, 1.564], [1.179, 2.07, 1.807], [10.006, 0.254, 1.013], [0.798, 5.503, 5.802], [2.357, 9.926, 8.303], [8.195, 0.871, 6.805], [3.677, 5.84, 6.129], [2.864, 0.31, 3.272], [5.558, 1.092, 4.866], [7.257, 3.895, 2.716]], "O": [[4.405, 8.721, 2.569], [3.916, 0.347, 6.932], [0.322, 8.074, 4.71], [0.777, 7.775, 7.283], [0.054, 8.479, 10.229], [6.051, 9.753, 7.495], [10.443, 1.17, 3.596], [6.709, 9.449, 4.604], [8.143, 7.331, 3.723], [6.897, 7.209, 6.251], [9.804, 2.449, 8.569], [7.765, 4.726, 5.534], [5.247, 1.508, 8.77], [4.707, 2.688, 1.945], [5.581, 4.668, 10.331], [4.802, 0.05, 1.45], [4.975, 7.114, 0.296], [7.958, 7.601, 9.153], [2.501, 8.321, 0.049], [5.284, 5.228, 1.826], [8.847, 8.047, 1.231], [3.254, 2.608, 10.362], [9.505, 6.961, 6.257], [6.515, 8.975, 0.573], [7.105, 0.156, 2.593], [4.807, 9.958, 9.645], [9.986, 5.706, 8.635], [1.91, 1.717, 7.876], [8.268, 2.495, 4.708], [5.429, 5.606, 7.86], [0.879, 4.005, 10.245], [0.968, 8.934, 2.272], [10.917, 0.253, 9.569], [9.316, 9.695, 3.179]], "Si": [[2.561, 1.155, 6.452], [0.116, 7.057, 6.02], [10.906, 4.285, 4.951], [5.519, 3.844, 2.682], [4.144, 7.696, 3.877], [7.307, 4.322, 10.124], [4.593, 5.559, 0.377], [6.936, 7.841, 4.727], [3.793, 5.952, 7.806], [2.496, 4.102, 10.208], [8.276, 3.997, 4.109], [8.143, 3.666, 1.234], [4.749, 2.579, 5.202], [10.535, 1.51, 1.991]], "Y": [[0.472, 4.165, 8.019], [8.325, 0.333, 4.424], [9.736, 6.733, 10.608], [6.844, 6.937, 1.754], [10.825, 0.739, 7.488]], "Zr": [[4.053, 9.162, 7.178], [3.326, 0.579, 9.223], [5.127, 3.513, 8.541], [8.468, 2.931, 6.854], [5.698, 5.375, 5.774], [8.192, 10.072, 1.312], [1.891, 9.663, 4.215], [4.296, 9.306, 0.484], [3.192, 1.435, 1.377], [0.677, 10.154, 0.175], [6.119, 0.784, 6.94], [8.258, 6.28, 7.661], [6.839, 9.344, 9.462], [1.747, 8.191, 8.943], [9.193, 1.438, 10.303], [2.721, 5.026, 4.604], [1.479, 1.762, 4.017], [10.052, 7.891, 2.988], [0.214, 4.227, 1.986], [5.152, 10.654, 3.429], [1.976, 7.029, 1.531]]}}, "structure_relaxed_by_dft": {"cubic_cell_side_angstrom": 10.967, "positions_angstrom": {"N": [[2.848, 4.615, 8.6], [5.635, 6.84, 4.156], [9.771, 4.669, 3.64], [1.319, 0.222, 5.624], [8.019, 10.757, 10.176], [9.616, 2.877, 1.372], [4.902, 4.007, 4.266], [7.646, 4.501, 8.305], [5.572, 3.056, 6.694], [1.21, 3.852, 3.741], [7.568, 2.836, 10.668], [8.016, 5.28, 0.344], [2.919, 5.248, 0.446], [10.473, 3.186, 6.118], [3.537, 7.502, 8.352], [3.678, 8.928, 5.007], [3.042, 2.425, 5.431], [2.646, 10.9, 0.077], [2.886, 6.668, 3.363], [0.113, 6.286, 1.569], [1.162, 2.019, 1.811], [9.979, 0.236, 1.033], [0.851, 5.491, 5.771], [2.318, 9.895, 8.288], [8.183, 0.875, 6.825], [3.676, 5.876, 6.108], [2.867, 0.315, 3.278], [5.577, 1.075, 4.899], [7.249, 3.854, 2.632]], "O": [[4.541, 8.63, 2.558], [3.893, 0.3, 6.927], [0.417, 8.025, 4.623], [0.803, 7.865, 7.183], [0.051, 8.505, 10.26], [6.033, 9.729, 7.484], [10.385, 1.185, 3.602], [6.701, 9.39, 4.649], [8.104, 7.294, 3.739], [6.921, 7.168, 6.329], [9.81, 2.449, 8.518], [7.73, 4.71, 5.418], [5.169, 1.479, 8.812], [4.68, 2.709, 1.949], [5.536, 4.592, 10.292], [4.796, 0.023, 1.501], [4.992, 7.087, 0.234], [8.048, 7.669, 9.143], [2.508, 8.305, 0.051], [5.255, 5.234, 1.827], [8.817, 8.014, 1.27], [3.223, 2.674, 10.273], [9.558, 6.978, 6.098], [6.523, 8.971, 0.538], [7.094, 0.1, 2.621], [4.786, 9.911, 9.617], [10.199, 5.872, 8.624], [1.912, 1.706, 7.853], [8.249, 2.479, 4.663], [5.236, 5.459, 7.955], [0.78, 4.009, 10.377], [1.003, 8.96, 2.253], [10.959, 0.294, 9.592], [9.321, 9.658, 3.224]], "Si": [[2.558, 1.132, 6.431], [0.202, 7.046, 5.956], [10.916, 4.316, 4.891], [5.521, 3.849, 2.691], [4.175, 7.654, 3.89], [7.306, 4.378, 9.971], [4.578, 5.539, 0.361], [6.912, 7.776, 4.782], [3.657, 5.947, 7.791], [2.389, 4.139, 10.24], [8.272, 3.972, 4.02], [8.106, 3.668, 1.12], [4.761, 2.56, 5.228], [10.483, 1.508, 1.994]], "Y": [[0.447, 4.139, 8.022], [8.309, 0.312, 4.453], [9.734, 6.745, 10.628], [6.788, 6.952, 1.769], [10.792, 0.686, 7.503]], "Zr": [[4.041, 9.109, 7.167], [3.276, 0.537, 9.212], [4.789, 3.46, 8.622], [8.478, 2.949, 6.783], [5.752, 5.288, 5.927], [8.195, 10.041, 1.332], [1.884, 9.654, 4.212], [4.31, 9.281, 0.483], [3.207, 1.403, 1.431], [0.706, 10.151, 0.243], [6.1, 0.79, 6.979], [8.433, 6.381, 7.651], [6.855, 9.35, 9.441], [1.678, 8.17, 8.924], [9.206, 1.451, 10.298], [2.786, 5.001, 4.582], [1.437, 1.768, 4.015], [9.984, 7.823, 3.043], [0.229, 4.208, 1.916], [5.156, 10.593, 3.485], [1.962, 7.066, 1.559]]}}, "run_times": ["melt and quench on the learned potential PET-MAD-S 1.6 (with VASP's single points, to correct its pressure), 6 runs (100 to 103 atoms): 10,015 to 12,469 s each on 4 vCPUs (AMD EPYC).", "r²SCAN+rVV10 relaxation in VASP, 6 runs (100 to 103 atoms): 318 to 979 s each on 16 vCPUs (AMD EPYC).", "r²SCAN response to a field in VASP, 4 runs (100 to 103 atoms): 1,916 to 4,516 s each on 16 vCPUs (AMD EPYC).", "r²SCAN+rVV10 force constants in VASP, 4 runs (100 to 103 atoms): 587 to 857 s each on 16 vCPUs (AMD EPYC).", "r²SCAN+rVV10 elastic constants in VASP, 5 runs (103 atoms): 630 to 1,064 s each on 16 vCPUs (AMD EPYC, Intel Xeon).", "HSE06 levels in VASP, 4 runs (100 to 103 atoms): 172 to 266 s each on 16 vCPUs (AMD EPYC, Intel Xeon).", "r²SCAN optical spectrum in VASP, 4 runs (100 to 103 atoms): 597 to 811 s each on 16 vCPUs (AMD EPYC, Intel Xeon).", "r²SCAN+rVV10 elastic constants in VASP, with no result: 1,061 s on 16 vCPUs (AMD EPYC)."]}